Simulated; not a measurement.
{"formula": "Y2Fe17", "space_group": "R-3m", "property": "electric field gradients and quadrupole couplings", "method": {"name": "r²SCAN", "program": "dft", "known_error": "In our tests on 74 crystals, none a known magnet or with a U, 83 quadrupole couplings lay typically 10% from the measured ones, but small ones can be far off, and in four salts with nearly degenerate d orbitals Fe's Mössbauer splittings were mostly 1.6 to 3 times too large."}, "notes": ["The gradients are for atoms at rest. Vzz is the tensor's principal value of largest size. A site's number counts its element's sites in the structure's order.", "The gradients are those of the magnetic state, whose order, uneven filling of the orbitals or slight distortion can give a site a gradient or an asymmetry that the structure's symmetry forbids. Where it makes a site's atoms differ, the largest is given.", "The remaining notes are on the crystal's structure and ground state.", "r²SCAN puts the magnetic metals Cr, Fe and Co too low in energy beside many of their compounds, so one that has been made can seem unstable, most of all where that element is among its competing phases.", "r²SCAN can give a metal moments that are too large, or that the real one lacks, and can choose the wrong order."], "caution": "Some of these results are doubtful; see the notes after them.", "values": {"sites": {"Y": {"Vzz_1e21_V_per_m2": 3.09, "asymmetry": 0.0}, "Fe1": {"Vzz_1e21_V_per_m2": -0.16, "asymmetry": 0.0, "Vzz_axis": "along c (towards a neighbouring Fe)"}, "Fe2": {"Vzz_1e21_V_per_m2": 3.82, "asymmetry": 0.65, "Vzz_axis": "at 79° to its shortest bond (to Fe)"}, "Fe3": {"Vzz_1e21_V_per_m2": 5.11, "asymmetry": 0.55, "Vzz_axis": "at right angles to c"}, "Fe4": {"Vzz_1e21_V_per_m2": -6.39, "asymmetry": 0.1, "Vzz_axis": "at right angles to c"}}}, "structure": {"cell": {"a": 8.559, "c": 12.355}, "sites": [["Y", "6c", 0, 0, 0.3397], ["Fe", "6c", 0, 0, 0.0966], ["Fe", "9d", 0.5, 0, 0.5], ["Fe", "18f", 0.2925, 0, 0], ["Fe", "18h", 0.1663, 0.8337, 0.1784]], "relaxed_in": "r²SCAN", "starting_structure": "a calculated one from the Materials Project"}, "ground_state": {"method": "r²SCAN", "program": "dft", "energy_above_hull_meV_per_atom": 12, "magnetic_order": "ferromagnetic"}, "notes_on_the_results": {"notes": ["At Fe1, a coarser mesh of k-points changes the gradient by 13%.", "By Löwdin's projections, Fe2's d orbitals hold 6.83 electrons, and dxy + dx²−y² − (dxz + dyz)/2 − dz² is +0.02, with z along the axis of Vzz; Fe3's d orbitals hold 6.75 electrons, and dxy + dx²−y² − (dxz + dyz)/2 − dz² is +0.13, with z along the axis of Vzz; Fe4's d orbitals hold 6.74 electrons, and dxy + dx²−y² − (dxz + dyz)/2 − dz² is −0.11, with z along the axis of Vzz. These counts move charge from anions to cations, so they compare only between sites with like neighbours, and to about 0.03 electron. A positive imbalance makes Vzz more positive, but uneven p orbitals, which aren't counted, often outweigh it.", "At Y, a coarser mesh of k-points may change the gradient by up to a quarter, or by 0.04 × 10²¹ V/m² where it is small."]}, "run_times": {"this_property": ["r²SCAN single point with electric field gradients, 2 runs (19 atoms, spin-polarised): 41 s (400 k-points) and 80 s (864 k-points) on 16 vCPUs (AMD EPYC).", "r²SCAN single point (19 atoms, 400 k-points, spin-polarised): 45 s on 16 vCPUs (AMD EPYC).", "Together these used 44 vCPU-minutes."]}}